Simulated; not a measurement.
{"formula": "Cs2Cd2Po2S", "space_group": "C2/m", "property": "refractive index and optical absorption", "method": {"name": "r²SCAN with spin–orbit coupling, by independent particles, with the shift that would give HSE06's gap without the coupling, and without excitons, local fields or phonons", "program": "dft", "known_error": "In our tests it missed 15 measured gaps of compounds of Tl, Pb or Bi by 0.4 eV on average, mostly too low, and eight refractive indices were 4% too high."}, "notes": ["Each transition is smeared by 0.1 eV, which limits how well an onset is placed.", "The remaining notes are on the crystal's structure and ground state.", "Nearly all the compounds of Po from which the hull is built are copies of like elements' compounds, so a missing competing phase is likelier than usual.", "Without spin–orbit coupling, the gap in r²SCAN+rVV10 of a compound of Pb, Bi or Po can be far wider than the real one, as it is in PbTe and Bi₂Te₃.", "With spin–orbit coupling a gap in r²SCAN+rVV10 is usually too narrow, so it needn't be nearer the real one than the gap without."], "values": {"refractive_index_at_long_wavelengths": 2.56, "electronic_permittivity": 6.55, "refractive_index_at_589_nm": 2.94, "refractive_index_at_589_nm_by_polarisation": {"at 49° from c": 2.76, "at 17° from a": 2.8, "along b": 3.24}, "birefringence_at_long_wavelengths": 0.235, "birefringence_at_589_nm": 0.476, "abbe_number": null, "onset_of_direct_absorption_at_1_per_μm_eV": 1.42, "onset_above_band_gap_eV": 0.13, "onset_of_direct_absorption_at_10_per_μm_eV": 2.17, "direct_absorption_at_589_nm_per_μm": 8.5, "efficiency_of_an_ideal_solar_cell_0.5_μm_thick_by_direct_absorption_percent": 29.9}, "structure": {"cell": {"a": 14.79, "b": 4.736, "c": 8.998, "beta": 121.5}, "sites": [["Cs", "4i", 0.447, 0, 0.6915], ["Cd", "4i", 0.1866, 0, 0.0703], ["Po", "4i", 0.1878, 0, 0.7358], ["S", "2a", 0, 0, 0]], "relaxed_in": "r²SCAN+rVV10", "starting_structure": "a guess, made by putting other elements into another crystal's structure, with its cell estimated from like compounds, by learned potentials and a fit to DFT's volumes"}, "ground_state": {"method": "r²SCAN+rVV10", "program": "dft", "energy_above_hull_meV_per_atom": 4, "magnetic_order": "none"}, "notes_on_the_results": {"notes": ["Every transition is moved up by 0.27 eV, which without the coupling would make the least direct gap 1.81 eV, as in HSE06. The coupling narrows r²SCAN's least direct gap by 0.51 eV, to 1.03 eV, which the shift makes 1.29 eV. It narrows r²SCAN's band gap by 0.51 eV, and the same change turns the 1.81 eV in HSE06 into 1.29 eV.", "Some polarisation reaches 1 per μm at 1.38 eV, and at 1.49 eV all of them do, a spread of 0.10 eV. The first polarisation lies along b and the last at 13° from a, 90° apart.", "Up to 8 eV, the mean ε₂, smoothed by 0.1 eV, has peaks of 6.0 at 3.0 eV, 7.0 at 4.5 eV and 6.9 at 5.4 eV.", "Light of 589 nm lies above the direct gap, so the index there is the real part of a complex one, which we haven't tested and which can change fast with the wavelength. The mean index doesn't rise from 656 nm to 486, where it is 2.97 and 2.95, so it has no Abbe number.", "Sunlight (AM1.5G) offers 36.0 mA/cm² above the band gap of 1.29 eV, of which a film 500 nm thick on a mirror, with no reflection at its front, absorbs 32.6. With only the radiative loss of a perfect absorber with that gap, a film's efficiency would be 29.9%.", "Without the coupling, by the same functional and shift, absorption would reach 1 per μm at 1.91 eV, which is 0.10 eV above its band gap of 1.81 eV; the spread between polarisations would be 0.23 eV; at 589 nm the absorption would be 3.4 per μm and the index 2.92; a film's efficiency would be 23.8%.", "HSE06's own gap with the coupling is 1.19 eV, where this spectrum takes 1.29."]}, "run_times": {"this_property": ["r²SCAN single point, 2 runs (7 atoms): 13 s (45 k-points) and 33 s (144 k-points) on 4 vCPUs (Intel Xeon).", "r²SCAN single point with band energies, 2 runs (7 atoms, 45 k-points): 15 s (bands at 5 k-points) and 39 s (bands at 85 k-points) on 4 vCPUs (Intel Xeon).", "HSE06 single point with band energies (7 atoms, 72 k-points, bands at 3 k-points): 41 s on 16 vCPUs (Intel Xeon).", "r²SCAN+SOC single point with band energies (7 atoms, 45 k-points, with a search for the band edges over many further k-points): 1.8 min on 16 vCPUs (Intel Xeon).", "r²SCAN+SOC single point with independent-particle optics (7 atoms, 54 k-points, 1,458-point k-mesh for the optics, 92 empty bands): 23 min on 16 vCPUs (AMD EPYC).", "r²SCAN single point with independent-particle optics (7 atoms, 54 k-points, 1,458-point k-mesh for the optics, 46 empty bands): 60 s on 16 vCPUs (AMD EPYC).", "r²SCAN single point with independent-particle optics (7 atoms, 72 k-points, 46 empty bands, k·p interpolation between the k-points): 7.9 min on 4 vCPUs (Intel Xeon).", "Together these used 7.7 vCPU-hours."]}}